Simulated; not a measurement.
{"title": "F₂ breaking the Si–Si back bond of (*Si)₂(*SiH)SiH, on Si(100)-(2×1), with one H on each dimer atom (doped with P)", "sort": "cleavage of a back bond", "process": "chemical etching, by neutral molecules or atoms in a vacuum, with no ions, light or solvent", "equation": "(*Si)₂(*SiH)SiH + F₂(g) → (*Si)(*SiH)SiHF + *SiF", "notation": "A star marks an atom that is bound to the rest of the solid, a dot a dangling bond, and (g) one molecule or atom in the gas.", "surface": "Si(100)-(2×1), with one H on each dimer atom. P took the place of one Si atom below the surface, two bonds from the reacting atom. The cell is neutral.", "molecules": ["F₂, fluorine"], "series": [{"series": "A molecule breaks one of a surface atom's bonds (the proton's relay: none; the surface: Si(100)-(2×1), with one H on each dimer atom; the site: 1; the bond: to *Si (a back bond); the atom's end groups: H; the atom's bonds to the solid: 3; the dopant: P)", "what_changes": "the etchant", "here": "F₂"}, {"series": "A molecule breaks one of a surface atom's bonds (the etchant: F₂; the proton's relay: none; the surface: Si(100)-(2×1), with one H on each dimer atom; the site: 1; the atom's end groups: H; the atom's bonds to the solid: 3; the dopant: P; the kind of bond: one to the solid)", "what_changes": "the bond", "here": "to *Si (a back bond)"}, {"series": "A molecule breaks one of a surface atom's bonds (the etchant: F₂; the proton's relay: none; the surface: Si(100)-(2×1), with one H on each dimer atom; the site: 1; the bond: to *Si (a back bond); the atom's end groups: H; the atom's bonds to the solid: 3)", "what_changes": "the dopant", "here": "P"}], "method": {"slab": "The slab was cut from the bulk crystal, with 7 atomic layers and an H-capped back. The lowest 2 layers and their H are held. For this record DFT relaxed all but the 32 held atoms of the slab's 80 (Si₅₅PH₂₄), in a periodic cell of 10.87 by 10.87 Å at 90° (1.18 nm²) that is 22.5 Å high. The cell's sides and the held atoms' places were set beforehand, with our DFT code, another plane-wave PAW code.", "dft": "Plane-wave PAW DFT in VASP 6.6.1, with a cutoff of 500 eV, a 2×2 mesh of k-points shifted from Γ by 0.5 and 0.5 of a step, Gaussian smearing of 0.01 eV and a dipole correction. Each gas is one molecule in a box, at the same cutoff. The PAW datasets are VASP's F_GW_new, H_GW, P_h and Si, whose projectors are applied in real space on slabs. Structures were converged on r²SCAN+rVV10's own forces, to 0.03 eV/Å unless a doubt says otherwise, by our optimiser, in which a learned potential only chooses the next point. Each energy is then a single point from a fresh start, with its total moment held at a whole number. Where a closed shell on a slab had orbitals that polarise easily, or a narrow gap, a start with opposed moments was tried too, and a triplet if that won, if the gap was narrow or, in r²SCAN+rVV10, if one atom had filled and empty levels close together. A molecule with a small gap was tried at other total moments. Other methods began from r²SCAN+rVV10's moments, and on a slab kept an open shell's total. The lowest state is given, and that search can miss a lower one. The values in HSE06-D3(BJ), rev-vdW-DF2 and RPBE are such single points on r²SCAN+rVV10's structures, and not those methods' own minima or saddles. RPBE has no dispersion term, so can put a state that dispersion binds, as it does a large adsorbed molecule, far too high. Short launches in RPBE start each run, seed its spins, and print the charges of r²SCAN+rVV10's orbitals, which they then hold still. Their energies and forces, of which VASP can warn, aren't used. HSE06's exact exchange is on VASP's coarser grid (PRECFOCK = Fast), which by an estimate puts about 1% of such cases off by 0.02 to 0.05 eV, or over 10% of a small value.", "search": "Paths were searched with the potential PET-MAD (PET-MAD-S 1.6, learned from r²SCAN without spin), with D3(BJ) added. From 2 choices of reacting atoms it relaxed 80 poses with the bonds half made, tried to climb from 16 of them to saddles, and drove the bonds from 26 other starts, and found 0 paths. A path, or another reaction altogether, may exist. Beside those counts, a second search from 33 new starts, with another learned potential, offered DFT no further path. Paths that begin after some other reaction were refused. That was so for 15 of the first search's tries, so another reaction may come first. Products with no other broken bond were also sought from every side of the bond. A further try sought open lines along which to lead the etchant to the bond, but none looked promising in PET-MAD, so DFT followed none.", "zero_point_terms": "They are harmonic, from the vibrations of 12 atoms at and around the reacting bonds, with all the others held. DFT's are from central differences of 0.03 Å, which soften the turning of an X–H, so that a free H₂'s or HF's reads up to about 200i cm⁻¹. "}, "known_errors": ["Where 17 saddles from the same search were set against experiments, mostly for small molecules on silicon and metals, r²SCAN+rVV10's energy from the gas was off by 0.38 eV on average (70% of their mean size), and too low in 16. Against seven measured activation energies of eliminations from silanes, halodisilanes and germanes in the gas, r²SCAN+rVV10 with zero-point terms was off by 0.18 eV on average (8%), and missed our mark on the changes between like reactions (0.28 eV off, or about 100% of their mean size). On those molecules ωB97M-V (7%) and CCSD(T) (5%) met our marks. The highest step of one atom's removal didn't predict the measured activation energies of eight whole etches of Si and SiO₂, and missed our mark. Three of those, all by halogens or their atoms, had a stage for which no path to a stable product was found, and the other five were off by 0.8 eV on average (about 80%). These checks, and any counts of repeated searches, are from calculations in our DFT code, another code. The quickest 26 of 28 steps that were searched afresh in both codes had the same sort of outcome, though in one a search found only a part of the path. Their r²SCAN+rVV10 barriers and other energies differed by a mean 0.018 eV (under 2%), and by at most 0.05 eV but for two reaction energies (0.13 and 0.28 eV), whose searches probably found different products. The other 2 weren't compared.", "In a random 44 steps with a whole barrier, a harder search from another seed moved that by a mean 0.04 eV (3%), and lowered no highest saddle by over 0.05 eV, but in two it found only a barrier 0.3 or 0.5 eV (5 or 48%) higher. Of eight with a partial or stray path, it lowered one by 1.05 eV (75% of those barriers' mean). Of 11 with no barrier, it gave a saddle in one. ", "Energies are electronic ones, extrapolated to no smearing, with no zero-point, thermal or entropy terms and no spin–orbit coupling. They hold for this slab and coverage, and the slab's size wasn't varied for this case.", "One dopant atom in so small a slab is very heavy doping (about 2% of its Si atoms), with no depletion layer. Where its carrier leaves the band for the reacting site, the k-mesh is coarse: in our DFT code a finer one lowered two such barriers on B-doped Si by 0.09 eV (6%). "], "doubts": ["In this step both of the molecule's halves form new bonds. A step in which one atom is taken and the rest escapes as a radical wasn't searched, and may be easier.", "This is the flat monohydride, whereas a wafer that was last cleaned in HF is rougher and richer in H.", "Some of these results are doubtful; see the notes after them."], "reacting_bonds": {"mechanism_searched": "The reacting Si atom gains F, and the Si atom from which it parts gains F.", "where_the_product's_search_began": "directly", "bonds_to_form": ["Si49–F81", "Si41–F82"], "bonds_to_break": ["F81–F82", "Si49–Si41"]}, "outcome": "No path for this step was found, so the barrier is unknown. The search ended thus: “The search with the potential found no path.” The product is the lowest that a separate search with the potential found, relaxed by DFT. That was the first search's, and a lower one was then found.", "values": [{"quantity": "barrier", "definition": "No path was found.", "eV": null}, {"quantity": "reaction energy", "definition": "The energy of the surface after the step less that of the reactants apart. It's negative where the step releases energy.", "eV": {"r²SCAN+rVV10": -6.86, "HSE06-D3(BJ)": -6.6, "rev-vdW-DF2": -6.49, "RPBE": -5.93}, "agreement": "The slab's 3 methods with dispersion agree on the sign, and span 0.37 eV, or 5% of r²SCAN+rVV10's value. RPBE, without dispersion, has the same sign as r²SCAN+rVV10.", "zero_point_term_to_add_eV": {"r²SCAN+rVV10": 0.08}}, {"quantity": "reaction energy to the lowest product found", "definition": "The same equation's energy, to the lowest product of a separate search over sites and conformers, which a learned potential proposed and DFT relaxed. No path to that product was calculated. This case's series take this value. Its route or site: directly. In it Si41 is bonded to F82, P37, Si50 and Si34; Si49 is bonded to H73, F81, Si52 and Si48; F81 is bonded to Si49; F82 is bonded to Si41.", "eV": {"r²SCAN+rVV10": -6.95, "HSE06-D3(BJ)": -6.67, "rev-vdW-DF2": -6.59, "RPBE": -5.99}, "agreement": "The slab's 3 methods with dispersion agree on the sign, and span 0.36 eV, or 5% of r²SCAN+rVV10's value. RPBE, without dispersion, has the same sign as r²SCAN+rVV10."}], "notes": ["HSE06-D3(BJ)'s values, and any that build on them, are less sure for the surface before the step and the surface after the step, where r²SCAN+rVV10's gap is under 0.3 eV, since exact exchange on so few k-points can open a false gap."], "states": {"about": "All of these are r²SCAN+rVV10's, unless a key names another method. An atom's number is its place in the cell, and a bonded neighbour is any atom within about 1.3 times the sum of the covalent radii, which at a saddle can be a mere contact. Energies count from the surface before the step, with any arriving gas far away. Stiff vibrations are the harmonic ones above 1300 cm⁻¹, of the atoms around the reacting bonds alone. An atom's moment is that within its Voronoi cell. A slab's gap and edges are those of the whole thin slab at its k-points, surface states and underside included, so they aren't the material's own. Those points omit Γ, so they can overstate even the slab's gap, and serve only to compare states. Where a molecule has no bound empty level, its LUMO is a state of its box. The dipole is the whole cell's, and is positive where its positive end is on top. Bader's charges are left out where their basins were doubtful, and on a slab with covalent bonds between like atoms, where their signs can mislead. Hirshfeld's are on another scale, and are usually several times smaller. ", "in_order": [{"state": "the surface before the step", "is": "a minimum", "lengths_Å": {"Si49–Si41": 2.35}, "stiff_vibrations_per_cm": [2154, 2158, 2162], "bonded_neighbours_Å": {"Si41": "P37 2.30, Si50 2.35, Si49 2.35, Si34 2.38", "Si49": "H73 1.49, Si48 2.34, Si41 2.35, Si52 2.39"}, "hirshfeld_charges_e": {"Si41": 0.04, "Si49": 0.07}, "moments_muB": {"cell": 1.0}, "gap_eV": {"r²SCAN+rVV10": 0.0, "HSE06-D3(BJ)": 0.0}, "dipole_e_Å": 0.07}, {"state": "the arriving gas", "is": "a molecule of F₂", "lengths_Å": {"F81–F82": 1.4}, "bonded_neighbours_Å": {"F81": "F82 1.40", "F82": "F81 1.40"}, "hirshfeld_charges_e": {"F81": 0.0, "F82": 0.0}, "homo_lumo_gap_eV": {"r²SCAN+rVV10": 4.66, "HSE06-D3(BJ)": 7.13}}, {"state": "the surface after the step", "is": "a minimum", "energy_eV": -6.86, "lengths_Å": {"Si49–F81": 1.61, "Si41–F82": 1.63, "F81–F82": 2.49, "Si49–Si41": 3.92}, "stiff_vibrations_per_cm": [2131, 2145, 2170], "bonded_neighbours_Å": {"Si41": "F82 1.63, P37 2.30, Si50 2.33, Si34 2.33", "Si49": "H73 1.50, F81 1.61, Si52 2.38, Si48 2.40", "F81": "Si49 1.61", "F82": "Si41 1.63"}, "hirshfeld_charges_e": {"Si41": 0.19, "Si49": 0.25, "F81": -0.2, "F82": -0.15}, "moments_muB": {"cell": 1.0}, "gap_eV": {"r²SCAN+rVV10": 0.13, "HSE06-D3(BJ)": 0.22}, "band_edges_from_the_vacuum_eV": {"r²SCAN+rVV10": {"highest_filled": -3.88, "lowest_empty": -3.76}, "HSE06-D3(BJ)": {"highest_filled": -3.8, "lowest_empty": -3.58}}, "dipole_e_Å": -0.09}]}, "structures": {"about": "Positions in Å of the reacting groups and the atoms that hold them, with the vacuum along +z. The minima and saddles are r²SCAN+rVV10's. The slab is periodic in its plane, so two bonded atoms may be printed a cell apart.", "the surface before the step": "Si34 2.71 8.16 12.43; P37 5.44 5.43 12.14; Si41 4.18 6.70 13.60; Si48 1.43 4.00 13.69; Si49 3.24 4.93 14.84; Si50 5.94 7.63 14.84; Si52 4.93 3.24 14.84; H73 2.94 5.41 16.22", "the surface after the step": "Si34 2.70 8.27 12.30; P37 5.42 5.43 12.13; Si41 4.27 6.94 13.41; Si48 1.42 3.89 13.88; Si49 3.00 4.02 15.69; Si50 5.96 7.65 14.85; Si52 5.03 3.05 14.94; H73 2.54 2.97 16.66; F81 3.11 5.32 16.63; F82 3.22 6.02 14.24"}, "notes_on_the_results": {"doubts": ["In the surface before the step the slab has no gap over its k-points, as where a carrier spreads through it, so its total moment is only the one that was imposed. "]}, "run_times": ["r²SCAN+rVV10 relaxation in VASP, with the learned potential PET-MAD choosing the steps (80 atoms): 1,114 s on 16 vCPUs (AMD EPYC).", "r²SCAN+rVV10 single point in VASP, after a rough start in RPBE, 8 runs (80 to 82 atoms): 299 to 5,223 s each on 32 vCPUs (AMD EPYC).", "search for the step's paths with the learned potential PET-MAD and D3(BJ), 2 runs (82 atoms): 519 to 4,322 s each on 16 vCPUs (AMD EPYC).", "starts for a second search with the learned potential PET-MAD and D3(BJ), 2 runs (82 atoms): 138 to 202 s each on 8 vCPUs (AMD EPYC, Intel Xeon).", "searches for saddles and their ends with a learned potential, and not DFT, 2 runs (82 atoms): 43 to 194 s each on one shared H100.", "search for the lowest product with the learned potential PET-MAD and D3(BJ) (82 atoms): 129 s on 16 vCPUs (Intel Xeon).", "r²SCAN+rVV10 relaxation in VASP, with the learned potential PET-MAD choosing the steps, 5 runs (80 to 82 atoms): 366 to 1,085 s each on 32 vCPUs (AMD EPYC, Intel Xeon).", "r²SCAN+rVV10 relaxation of a molecule in VASP, with the learned potential PET-MAD choosing the steps (2 atoms): 123 s on 8 vCPUs (AMD EPYC).", "r²SCAN+rVV10 single point of a molecule in VASP, after a rough start in RPBE (2 atoms): 95 s on 8 vCPUs (AMD EPYC).", "rev-vdW-DF2 single point of a molecule in VASP, after a rough start in RPBE (2 atoms): 82 s on 8 vCPUs (AMD EPYC).", "RPBE single point of a molecule in VASP, after a rough start in RPBE (2 atoms): 48 s on 8 vCPUs (AMD EPYC).", "HSE06-D3(BJ) single point of a molecule in VASP, after a rough start in RPBE (2 atoms): 30 s on 8 vCPUs (AMD EPYC).", "rev-vdW-DF2 single point in VASP, after a rough start in RPBE, 5 runs (80 to 82 atoms): 332 to 633 s each on 16 vCPUs (AMD EPYC, Intel Xeon).", "RPBE single point in VASP, after a rough start in RPBE, 5 runs (80 to 82 atoms): 244 to 367 s each on 16 vCPUs (AMD EPYC).", "HSE06-D3(BJ) single point in VASP, after a rough start in RPBE, 5 runs (80 to 82 atoms): 748 to 1,783 s each on 32 vCPUs (AMD EPYC).", "r²SCAN+rVV10 force constants by finite differences in VASP, 4 runs (80 to 82 atoms): 5,350 to 11,253 s each on 32 vCPUs (AMD EPYC, Intel Xeon).", "r²SCAN+rVV10 force constants by finite differences in VASP (2 atoms): 323 s on 8 vCPUs (AMD EPYC).", "r²SCAN+rVV10 search for saddles and their ends in VASP, with the learned potential PET-MAD choosing the steps (82 atoms): 14,972 s on 32 vCPUs (AMD EPYC).", "search for open lines to the bond with the learned potential PET-MAD and D3(BJ) (82 atoms): 481 s on 16 vCPUs (AMD EPYC).", "search for an intact product with the learned potential PET-MAD and D3(BJ) (82 atoms): 375 s on 16 vCPUs (AMD EPYC)."]}